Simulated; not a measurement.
{"film": "Mo", "face": "Mo(111)", "precursor": "Mo(CH2CHCH2)Cp(CO)2", "co_reactants": ["H2O"], "abbreviations": {"CpH": "cyclopentadiene, C5H6", "Cp": "cyclopentadienyl, C5H5"}, "about": "A calculated cycle of thermal atomic layer deposition (ALD), in growth on one face of the film itself, so it says nothing of nucleation on another material. Its values are calculated, and use a measurement only where they say so. The precursor and the process may never have been tried, and volatility wasn't calculated. * marks an adsorbed species, (g) a gas and (s) a solid. Formulas show which atoms are joined, and no multiple bonds.", "caveat": "In rev-vdW-DF2's tests of this slab with Cl, CO and an adatom, a finer k-mesh than the energies' moved an energy of adsorption by up to 0.03 eV (1.5%), a wider cell (where the site was the same) by 0.010 eV (0.6%), and more held layers by 0.06 eV (3.7%), where the percentages are of those energies' mean size.", "series": ["Thermal ALD on Mo(111) with H2O, in which the metal's precursor changes", "Thermal ALD on Mo(111) from Mo(CH2CHCH2)Cp(CO)2, in which the co-reactant changes", "Thermal ALD from Mo(CH2CHCH2)Cp(CO)2 and H2O, in which the film or its face changes"], "conditions": "Mo(CH2CHCH2)Cp(CO)2 at 10 Pa for 2 s, then H2O at 100 Pa for 10 s, each followed by 5 s in vacuum.", "method": {"slab": "The slab was cut from the crystal at rev-vdW-DF2's lattice (a = 3.149 Å), and is 9.7 Å thick, with its lowest 50% of atoms held. In rev-vdW-DF2 its surface energy is 8% above that of the lowest face that was tried, (110).", "dft": "Plane-wave PAW DFT in our DFT code. Each adsorbed fragment and each step was calculated alone on a slab about 11 to 14 Å wide. Learned potentials proposed poses and paths, and rev-vdW-DF2 gave the structures and the adsorbates' harmonic vibrations. r²SCAN+rVV10, optB88-vdW and RPBE are single points on those. optB88-vdW is close kin to rev-vdW-DF2, so their agreement shows little. RPBE has no dispersion, and can leave a molecule unbound on those structures, which acts as a false barrier to its landing, so its kinetics means little for bulky precursors.", "network": "The steps were listed by rule: the loss of each ligand, the scissions of small fragments, chosen transfers of H and of ligands, and the ways to volatile products. A step outside that list may be faster. A metal complex or silane that any of our cycles doses is taken only in the pose in which it lands, even where a step makes it on the face. Some have a form that is lower by 0.2 to about 2 eV, so such a step can be far too slow. A larger ligand breaks down only by the one or two routes that a rough search with the learned potential PET-MAD found easiest, and takes H in one order. That choice matters: for one Ru precursor, adding other cycles' carbon fragments cut the growth 7 to 600 times, and the precursor's own deposition thousands of times.", "rates": "Harmonic transition-state theory, on the adsorbates' own modes less a saddle's lowest, with those under 50 cm⁻¹ raised to that, and ideal gases with their full entropy. There's no tunnelling, and equivalent paths count once. Diffusion and a molecule's landing in its adsorbed state are assumed to have no barrier. An atom joins or leaves a solid, with no barrier, as a bare adatom. On a flat face a lone one usually lies well above the solid, so the last ligand may leave more easily at a real step or island. A metal atom can also do so with one of the face's O, as at a kink, and in a further run with one halogen. Either can give etching, which may or may not be real. Where DFT's layers of a compound film's own elements, or of Al or Zn, gather into islands, atoms also pass straight between those and the solids, which can speed etching as well as growth, though a step's values are a lone adatom's. Other atoms first have to leave theirs.", "simulation": "Our own mean-field rate equations, with 15 sites a nm² and nothing fitted to measurements, ran from the clean face for up to 100 cycles. Residues can go on building up for thousands, so even a growth that isn't marked as still changing may later fall, or stop. By-products never return, one with a metal, Si or B but no C or H leaves no faster than its vapour pressure in that functional allows (where it isn't also a reactant, and the calculated solids and 100 Pa of O2 can make it up; RPBE's is often many powers of ten above the others', and can give false etching), and the face keeps its structure. In a cycle, residues stay on top and block the face, and a solid that their chemical potentials favour is only noted. The precursor was also run by itself, on the steps that all its cycles on this face share, and once more with its metal's carbides, nitrides, oxides and phosphides free to grow and one atomic layer of the film within reach. Any carbon of its own can also become graphite, with no barrier, in a third such run, and in no other. In those three its own O, and its N except on a nitride, are crowded as its other fragments are. No other solid has a surface of its own, so the model can miss the growth of an oxide that ends a real window. The cycles ended sooner only where they repeated exactly, or were very slow to integrate. Any others are marked as still changing if their deposit varied by over 5% plus 0.005 atoms a nm² in the last 30, unless they swing. A swing's mean can depend on the time steps. Bare foreign adatoms that are under 1e-20 a site name no solid, unless the face also holds islands of them, or bare carbon chains.", "crowding": "A fragment's binding weakens as in DFT's layers of it, or of one with the same two or more atoms other than H, and steeply beyond the densest, which a small cell can make too sharp for a large ligand. Any other, and NH3, is raised by the layer's spreading pressure times its van der Waals footprint, and if it's volatile by at most its binding. Any attraction in DFT's layers is left out, unless single atoms gather into islands. A gas with a calculated vapour pressure counts as volatile above 1e-4 Pa, a sharp switch that can itself start or stop the growth. Only this cycle's own layers lend their curves, so another cycle on this face may crowd the same fragment differently. A molecule that may lie on top of the layer takes almost no room, so one that evaporates slowly can pile up past a layer. A metal complex's saddle is raised as its reactants are, and any other by the mean of its two sides. There are no hydrogen bonds between unlike species, so NH3 and H2O are hindered too much. In 5678 of our rev-vdW-DF2 calculations of a fragment or a saddle in a layer of another, made after this rule was chosen, the mean rise was 0.52 eV, and 0.80 eV by this rule, whose mean error was 0.50 eV (77% of the rises' mean size). 40% of those layers were of O, CO, Cl or F, and 75% on pure metals. A full layer can jam, since a step's products need their whole size in it, which can give a false lack of growth. Growth can be very sensitive to those sizes: making one residue 7% smaller cut one cycle's a hundredfold, and giving fragments that differ only in H their own sizes, in place of one, moved some onsets by over 200 K, in several functionals alike. The model also assumes that H crowds only H, that bare metal atoms crowd only each other, that a co-reactant's own O, N, halogen, Si, B, Al or Zn species crowd only each other (but for O beside a halide or oxide precursor), and that all the rest crowd each other. In DFT's layers those groups do crowd each other. The assumption stands in for a real layer's defects and for reactions on top of it, so the groups' amounts can add up to more than a real face holds. One further run has a single group. Where a layer was calculated in two cells, and its lone fragment binds more strongly in the wider one than in the narrower, that gain is left out, as is any smaller repulsion."}, "checks_against_measurements": ["This model missed our pass mark against published processes (70% of each outcome right, and temperatures within 50 K, better than guessing their median and 75% in order). So did an earlier version, whose cases guided its changes. It ran at its own doses, on flat faces, and is fitted to no case, but wasn't built blind to any. Growth counted, self-limited or not, at any temperature that the paper tried, unless one foreign solid stayed favoured. The figures are rev-vdW-DF2's. Its new cases are too few for a pass. Of 6 processes that grew the metal, it grew it in 3, but all of those are just old cases with one more dose. In 6 that grew an oxide or a nitride, it grew no metal, but nothing else either. For 7 precursors, its temperatures of decomposition were a mean 219 K from the published ones (42% of the absolute temperature; +162 K with its sign), or 120 K (23%; +40 K) if their carbon can become graphite, against 85 K for guessing their median. Many of the published ones are only upper bounds, and one is disputed. On the old cases, which are no test of the changes, it grew the metal in 19 of the 24 that did (RPBE in 4, and rev-vdW-DF2 in 2 if every adsorbate crowds every other), and wrongly in 3 of the 11 that didn't. It was off by 78 K (16%; +58 K) in 18 lowest reported temperatures of growth, against 47 K for guessing, and by 267 K (50%; +255 K) in 8 of decomposition, or 126 K (24%; +37 K) with graphite, against 86 K. Temperatures outside 50 to 650 °C count as those ends, and without graphite 9 of the 15 precursors didn't decompose below 650 °C. Most of the processes that grew the metal burn the ligands of Ru, Rh or Ir, and none confirms the model's growth from a chloride, or of a silicide or an aluminide.", "The model also missed our pass mark on published processes for Co, Cu, Ni, Pt, W and four nitrides, with no silicide or aluminide among them. They were listed beforehand, but the model was then changed after runs on closely related cycles, and a few weren't calculated. In rev-vdW-DF2 it grew the metal in 13 of 15 that did (7 if every adsorbate crowds every other, and 4 in RPBE), though two of those were only a Cu precursor's own decomposition. The count stayed at 13 until more of nitrogen's steps were added, which made it 14, but that came after these results had been seen, so the gain is no test. It grew the metal in just 2 of 12 more that had been set aside as poorer tests. It grew a conducting nitride in 2 of 10 that did, and only from 450 °C. Of 28 that gave an oxide, another nitride or nothing, it wrongly grew the conductor in 11 (4 with that crowding), and nothing in 14. With O₂ or O₃ as the only co-reactant, all 12 processes of Co, Cu, Ni and W really gave oxides, but it gave the metal in 7. It was off by a mean 122 K (23% of the absolute temperature; +89 K with its sign) in 11 lowest reported temperatures of growth, most of all on the nitrides, against 79 K for guessing their median. In 11 temperatures of decomposition, many only bounds and none on Cu or Ni, it was off by 264 K (51%; +264 K), or 135 K (26%; +84 K) with graphite, against 66 K. Those figures count as 650 °C the 2 that didn't grow below that, and the 7 that didn't decompose (1 with graphite).", "Against the tabulated enthalpies of 26 whole reactions of 12 precursors (halides, carbonyls and RuO₄), for each molecule of precursor, the mean absolute error was 1.57 eV (47% of the mean size) in rev-vdW-DF2, 1.59 (47%) in r²SCAN+rVV10, 1.94 (57%) in optB88-vdW and 1.76 (52%) in RPBE. Every one was too far uphill in every method, so the methods' spread doesn't show this error. VASP repeated three of them in all but RPBE, and was a further 0.05 to 0.36 eV uphill (2% to 13% of the error). In rev-vdW-DF2, 93 differences between them of over 0.3 eV (5.1 on average) were 15% off, and 95% had the right sign. So rev-vdW-DF2 missed our pass mark (0.5 eV and 15%). For 3 that burn two precursors' ligands, the mean absolute error was 5.53 eV (8.9% of the mean size) in rev-vdW-DF2, 4.46 (7.1%) in r²SCAN+rVV10, 5.67 (9.1%) in optB88-vdW and 4.88 (7.8%) in RPBE. So rev-vdW-DF2 missed our pass mark (the same).", "Against 15 barriers of small molecules on Ru, Rh, Ir and NiAl, derived from measurements (three are those of functionals that match molecular beams, one of them RPBE), the mean absolute error was 0.41 eV (46% of the mean size) in rev-vdW-DF2, 0.50 (55%) in r²SCAN+rVV10, 0.35 (39%) in optB88-vdW and 0.16 (18%) in RPBE. On average rev-vdW-DF2 put the 7 from the gas 0.56 eV (77%) too low, the 5 splittings on the surface 0.29 eV (31%) too low and the 3 recombinations 0.28 eV (22%) too high. In rev-vdW-DF2, 29 differences between them of over 0.2 eV (0.87 on average) were 58% off, and 86% had the right sign. So rev-vdW-DF2 missed our pass mark (0.2 eV and 25%, with differences under 50% off and 85% right in sign). RPBE met it. Trends between faces are barely tested. No measured case had a halogen, a precursor or a large ligand, or was on Mo or a silicide.", "Against 9 binding energies of H, O and small molecules on Ru, Rh and Ir, derived from measurements, the mean absolute error was 0.33 eV (29% of the mean size) in rev-vdW-DF2, 0.49 (43%) in r²SCAN+rVV10, 0.33 (29%) in optB88-vdW and 0.29 (25%) in RPBE. In rev-vdW-DF2, all of them were too strong. RPBE's error is mostly that of NH₃ and two alkanes, which it binds too weakly or not at all. In rev-vdW-DF2, 7 differences between them of over 0.2 eV (0.61 on average) were 25% off, and 100% had the right sign. So rev-vdW-DF2 missed our pass mark (0.2 eV and 25%, with differences under 50% off and 85% right in sign). Trends between faces are barely tested. No measured case had a halogen, a precursor or a large ligand, or was on Mo or a compound."], "this_network": {"fragments": 73, "steps": {"with a saddle": 110, "with an estimated top": 3, "dropped, since a fragment of theirs falls apart by itself": 1}, "layers": 13}, "how_steps_are_given": "Each functional's list is the reaction energy and the barrier (electronic, in eV), and log10 of the rate constant per second at 200, 300 and 400 °C. All are for the bare face, and count from reactants that lie apart, so crowding changes them. A rate is the constant times each reactant's coverage, and a landing's is for one site at its dose's pressure. The bonds and the prefactor are rev-vdW-DF2's, and the prefactor goes with the electronic barrier at 300 °C. The lists of fastest steps rank only scissions, chosen transfers and desorption, and not additions or most other reverse steps, which may be faster.", "cycle": {"simulation": "rev-vdW-DF2's at 375 °C", "outcome": "self-limited growth", "its last cycle's balance for each Mo atom, to two figures, without traces but with side reactions, which an endless supply of gas can make huge": "Mo(CH2CHCH2)Cp(CO)2(g) + 13 H2O(g) → Mo(s) + 0.14 CH3CHCH2(g) + 5.8 CO2(g) + 3.7 CO(g) + 18 H2(g)", "route": "One closed route along that cycle's net flows, for one unit of Mo. Others run beside it, so its net reaction needn't be the balance.", "net": {"reaction": "Mo(CH2CHCH2)Cp(CO)2(g) + 18 H2O(g) → Mo(s) + 10 CO2(g) + 23 H2(g)", "electronic energy, and free energy at 200, 300 and 400 °C with each gas at 1 bar, in eV": {"rev-vdW-DF2": [7.34, -3.67, -5.13, -6.64], "r²SCAN+rVV10": [9.14, -1.86, -3.32, -4.84], "optB88-vdW": [6.5, -4.5, -5.96, -7.48], "RPBE": [6.47, -4.53, -5.99, -7.51]}, "agreement": "The functionals agree on the sign at 300 °C, where they differ by up to 2.67 eV, or 52% of its mean size.", "by_other_methods": {"about": "Enthalpy at 298 K, partly from measurement. The gases and the solid's free atoms are in each method, in Gaussians, with rev-vdW-DF2's vibrations. The atoms condense by their elements' measured enthalpies of sublimation (CRC Handbook, 2000), and a compound forms from its elements in rev-vdW-DF2. It has no spin–orbit coupling, whose lowering of a heavy atom would put deposition further downhill. No rate or simulation uses it. Against the tabulated enthalpies of 12 reductions of gaseous halides and oxides by H₂, the mean absolute error was 0.46 eV (20% of the mean size) in ωB97M-V, 0.55 (23%) in ωB97M(2) and 0.35 (15%) in CCSD(T). So ωB97M-V missed our pass mark (0.5 eV and 15%). On the 26 reactions by which the slabs' methods were checked, the mean absolute error was 0.72 eV (21% of the mean size) in ωB97M-V, 0.85 (25%) in ωB97M(2) and 0.32 (9.4%) in CCSD(T). On the 3 that burn ligands, the mean absolute error was 1.68 eV (2.7% of the mean size) in ωB97M-V, 1.68 (2.7%) in ωB97M(2) and 0.32 (2.1%) in CCSD(T) (on the 1 that gave a value). No scored case had Rh or Ir.", "enthalpy_at_25_°C_eV": {"CCSD(T)": 6.34, "ωB97M-V": 5.88, "ωB97M(2)": 5.95}}}, "doses": [{"dose": "Mo(CH2CHCH2)Cp(CO)2", "sum": "Mo(CH2CHCH2)Cp(CO)2(g) + 6 O* → Mo(s) + 4 CO2(g) + 5 H2(g) + 3 C2*", "steps": [{"step": "Mo(CH2CHCH2)Cp(CO)2(g) → Mo(CH2CHCH2)Cp(CO)2*", "rev-vdW-DF2": [-4.98, 0.0, 3.7, 3.7, 3.6], "r²SCAN+rVV10": [-5.6, 0.0, 3.7, 3.7, 3.6], "optB88-vdW": [-4.72, 0.0, 3.7, 3.7, 3.6], "RPBE": [-2.25, 0.0, 3.7, 3.7, 3.6]}, {"step": "Mo(CH2CHCH2)Cp(CO)2* → Mo(cyclo[CCHCHCHCH])(CH2CHCH2)(CO)2* + H*", "rev-vdW-DF2": [0.0, 0.69, 6.6, 7.6, 8.3], "r²SCAN+rVV10": [-0.04, 0.74, 6.1, 7.2, 7.9], "optB88-vdW": [-0.01, 0.78, 5.7, 6.8, 7.6], "RPBE": [-0.02, 0.9, 4.4, 5.8, 6.7], "bonds_at_the_saddle": "C–H 1.53 Å", "log10_prefactor": 13.6}, {"step": "Mo(cyclo[CCHCHCHCH])(CH2CHCH2)(CO)2* → Mo(CH2CHCH2)(CO)2* + cyclo[CCHCHCHCH]*", "rev-vdW-DF2": [-0.93, 0.36, 9.1, 9.7, 10.2], "r²SCAN+rVV10": [-1.05, 0.47, 7.9, 8.8, 9.4], "optB88-vdW": [-0.85, 0.36, 9.1, 9.7, 10.2], "RPBE": [-0.83, 0.58, 6.7, 7.8, 8.6], "bonds_at_the_saddle": "Mo–C 2.54 Å", "log10_prefactor": 12.9}, {"step": "Mo(CH2CHCH2)(CO)2* → Mo(CH2CHCH2)(CO)* + CO*", "rev-vdW-DF2": [0.06, 0.1, 12.0, 12.2, 12.3], "r²SCAN+rVV10": [0.11, 0.11, 12.1, 12.3, 12.4], "optB88-vdW": [0.08, 0.09, 12.1, 12.3, 12.4], "RPBE": [-0.07, 0.04, 12.6, 12.7, 12.7], "bonds_at_the_saddle": "Mo–C 2.76 Å", "log10_prefactor": 13.0}, {"step": "Mo(CH2CHCH2)(CO)* → Mo(CH2CHCH2)* + CO*", "rev-vdW-DF2": [-0.13, 0.06, 12.1, 12.3, 12.3], "r²SCAN+rVV10": [-0.11, 0.03, 12.4, 12.5, 12.5], "optB88-vdW": [-0.11, 0.05, 12.2, 12.3, 12.4], "RPBE": [-0.23, 0.03, 12.5, 12.5, 12.6], "bonds_at_the_saddle": "Mo–C 2.51 Å", "log10_prefactor": 12.8}, {"step": "cyclo[CCHCHCHCH]* → cyclo[CCCHCHCH]* + H*", "rev-vdW-DF2": [-0.74, 0.36, 10.8, 11.1, 11.4], "r²SCAN+rVV10": [-0.84, 0.35, 10.9, 11.2, 11.5], "optB88-vdW": [-0.61, 0.53, 8.9, 9.6, 10.1], "RPBE": [-0.52, 0.62, 8.0, 8.9, 9.5], "bonds_at_the_saddle": "C–H 1.45 Å", "log10_prefactor": 14.3}, {"step": "cyclo[CCCHCHCH]* → CHCHCHCC*", "rev-vdW-DF2": [-0.28, 0.9, 4.4, 6.0, 7.1], "r²SCAN+rVV10": [-0.32, 0.9, 4.4, 6.0, 7.1], "optB88-vdW": [-0.26, 0.94, 3.9, 5.6, 6.8], "RPBE": [-0.19, 0.99, 3.4, 5.2, 6.4], "bonds_at_the_saddle": "C–C 1.89 Å", "log10_prefactor": 13.9}, {"step": "CHCHCHCC* → CCHCHCC* + H*", "rev-vdW-DF2": [-0.03, 0.69, 7.7, 8.7, 9.4], "r²SCAN+rVV10": [-0.03, 0.73, 7.2, 8.3, 9.1], "optB88-vdW": [0.03, 0.77, 6.8, 8.0, 8.8], "RPBE": [0.04, 0.73, 7.3, 8.3, 9.1], "bonds_at_the_saddle": "C–H 1.63 Å", "log10_prefactor": 14.8}, {"step": "Mo(CH2CHCH2)* → Mo* + CH2CHCH2*", "rev-vdW-DF2": [0.29, 0.6, 6.8, 7.9, 8.7], "r²SCAN+rVV10": [0.36, 0.69, 5.9, 7.2, 8.0], "optB88-vdW": [0.25, 0.56, 7.3, 8.3, 9.0], "RPBE": [0.4, 0.73, 5.5, 6.8, 7.7], "bonds_at_the_saddle": "Mo–C 2.95 Å", "log10_prefactor": 13.2}, {"step": "CCHCHCC* → CHCC* + CHC*", "rev-vdW-DF2": [-0.33, 1.19, 2.0, 4.1, 5.5], "r²SCAN+rVV10": [-0.54, 1.13, 2.6, 4.6, 6.0], "optB88-vdW": [-0.25, 1.29, 0.9, 3.1, 4.7], "RPBE": [-0.26, 1.32, 0.6, 2.9, 4.5], "bonds_at_the_saddle": "C–C 1.85 Å", "log10_prefactor": 14.5}, {"step": "CH2CHCH2* → CH2CCH2* + H*", "rev-vdW-DF2": [-0.09, 0.75, 6.2, 7.4, 8.2], "r²SCAN+rVV10": [-0.12, 0.8, 5.6, 6.9, 7.8], "optB88-vdW": [-0.06, 0.81, 5.6, 6.8, 7.7], "RPBE": [-0.01, 0.82, 5.5, 6.7, 7.6], "bonds_at_the_saddle": "C–H 1.71 Å", "log10_prefactor": 14.0}, {"step": "CH2CCH2* → CH2CCH* + H*", "rev-vdW-DF2": [-0.79, 0.25, 11.6, 11.8, 11.9], "r²SCAN+rVV10": [-0.9, 0.22, 11.8, 12.0, 12.1], "optB88-vdW": [-0.63, 0.44, 9.5, 10.0, 10.4], "RPBE": [-0.56, 0.51, 8.8, 9.5, 10.0], "bonds_at_the_saddle": "C–H 1.46 Å", "log10_prefactor": 13.9}, {"step": "CH2CCH* → CH2CC* + H*", "rev-vdW-DF2": [-0.34, 0.53, 8.7, 9.5, 10.1], "r²SCAN+rVV10": [-0.4, 0.53, 8.6, 9.4, 10.1], "optB88-vdW": [-0.36, 0.55, 8.4, 9.3, 9.9], "RPBE": [-0.38, 0.53, 8.6, 9.5, 10.1], "bonds_at_the_saddle": "C–H 1.53 Å", "log10_prefactor": 14.1}, {"step": "CH2CC* → CHCC* + H*", "rev-vdW-DF2": [-0.01, 0.7, 6.9, 8.0, 8.8], "r²SCAN+rVV10": [-0.11, 0.71, 6.9, 8.0, 8.8], "optB88-vdW": [0.02, 0.78, 6.1, 7.4, 8.2], "RPBE": [0.06, 0.79, 5.9, 7.2, 8.1], "bonds_at_the_saddle": "C–H 1.50 Å", "log10_prefactor": 14.2}, {"step": "CHCC* → CCC* + H*", "times": "2", "rev-vdW-DF2": [0.58, 1.24, 0.6, 2.7, 4.2], "r²SCAN+rVV10": [0.55, 1.25, 0.6, 2.7, 4.2], "optB88-vdW": [0.56, 1.3, -0.1, 2.2, 3.7], "RPBE": [0.61, 1.38, -0.8, 1.5, 3.2], "bonds_at_the_saddle": "C–H 1.56 Å", "log10_prefactor": 13.6}, {"step": "CCC* → C2* + C*", "times": "2", "rev-vdW-DF2": [-1.1, 0.71, 5.5, 6.8, 7.7], "r²SCAN+rVV10": [-1.14, 0.76, 5.0, 6.4, 7.4], "optB88-vdW": [-1.02, 0.68, 5.9, 7.1, 8.0], "RPBE": [-1.04, 0.64, 6.3, 7.4, 8.2], "bonds_at_the_saddle": "C–C 1.97 Å", "log10_prefactor": 13.1}, {"step": "CHC* → C2* + H*", "rev-vdW-DF2": [-0.3, 0.45, 9.4, 10.1, 10.6], "r²SCAN+rVV10": [-0.37, 0.44, 9.4, 10.1, 10.6], "optB88-vdW": [-0.32, 0.48, 9.1, 9.8, 10.3], "RPBE": [-0.32, 0.45, 9.3, 10.0, 10.5], "bonds_at_the_saddle": "C–H 1.50 Å", "log10_prefactor": 14.0}, {"step": "C* + O* → CO*", "times": "2", "rev-vdW-DF2": [0.9, 1.55, -2.9, -0.1, 1.9], "r²SCAN+rVV10": [0.99, 1.65, -4.0, -1.0, 1.2], "optB88-vdW": [0.9, 1.55, -3.0, -0.1, 1.9], "RPBE": [0.62, 1.44, -1.8, 0.8, 2.7], "bonds_at_the_saddle": "C–O 1.76 Å", "log10_prefactor": 13.5}, {"step": "CO* + O* → CO2*", "times": "4", "rev-vdW-DF2": [0.59, 1.16, 0.4, 2.6, 4.1], "r²SCAN+rVV10": [0.58, 1.12, 0.9, 2.9, 4.4], "optB88-vdW": [0.52, 1.18, 0.2, 2.4, 4.0], "RPBE": [0.25, 1.17, 0.3, 2.5, 4.0], "bonds_at_the_saddle": "O–C 1.57 Å", "log10_prefactor": 12.8}, {"step": "CO2* → CO2(g)", "times": "4", "rev-vdW-DF2": [2.0, 2.0, -4.9, -1.3, 1.3], "r²SCAN+rVV10": [2.23, 2.23, -7.4, -3.3, -0.4], "optB88-vdW": [2.03, 2.03, -5.2, -1.5, 1.1], "RPBE": [1.29, 1.29, 2.6, 5.0, 6.6], "log10_prefactor": 16.4}, {"step": "2 H* → H2*", "times": "5", "rev-vdW-DF2": [0.9, 1.0, 2.9, 4.7, 6.0], "r²SCAN+rVV10": [1.05, 1.12, 1.6, 3.7, 5.1], "optB88-vdW": [0.91, 1.03, 2.6, 4.5, 5.8], "RPBE": [0.9, 1.0, 2.9, 4.7, 6.0], "bonds_at_the_saddle": "H–H 1.21 Å", "log10_prefactor": 13.5}, {"step": "H2* → H2(g)", "times": "5", "rev-vdW-DF2": [0.22, 0.22, 12.4, 12.7, 12.9], "r²SCAN+rVV10": [0.3, 0.3, 11.6, 12.0, 12.3], "optB88-vdW": [0.19, 0.19, 12.8, 13.0, 13.1], "RPBE": [0.03, 0.03, 13.0, 13.1, 13.1], "log10_prefactor": 14.7}, {"step": "Mo* → Mo(s)", "reaction_energy_eV": {"rev-vdW-DF2": -0.21, "r²SCAN+rVV10": -0.24, "optB88-vdW": -0.19, "RPBE": -0.17}}]}, {"dose": "H2O", "sum": "18 H2O(g) + 3 C2* → 6 CO2(g) + 18 H2(g) + 6 O*", "steps": [{"step": "H2O(g) → H2O*", "times": "18", "rev-vdW-DF2": [-0.77, 0.0, 5.3, 5.2, 5.2], "r²SCAN+rVV10": [-0.89, 0.0, 5.3, 5.2, 5.2], "optB88-vdW": [-0.77, 0.0, 5.3, 5.2, 5.2], "RPBE": [-0.41, 0.0, 5.3, 5.2, 5.2]}, {"step": "CCO* → CO* + C*", "times": "3", "rev-vdW-DF2": [0.58, 0.72, 5.8, 7.1, 8.0], "r²SCAN+rVV10": [0.63, 0.75, 5.5, 6.9, 7.8], "optB88-vdW": [0.54, 0.69, 6.2, 7.4, 8.3], "RPBE": [0.52, 0.65, 6.6, 7.7, 8.6], "bonds_at_the_saddle": "C–C 2.15 Å", "log10_prefactor": 13.5}, {"step": "CO2* → CO2(g)", "times": "6", "values": "as above"}, {"step": "C2* + O* → CCO*", "times": "3", "rev-vdW-DF2": [1.1, 1.76, -5.7, -2.5, -0.2], "r²SCAN+rVV10": [1.18, 1.82, -6.4, -3.0, -0.7], "optB88-vdW": [1.12, 1.76, -5.7, -2.5, -0.2], "RPBE": [0.87, 1.62, -4.3, -1.2, 0.9], "bonds_at_the_saddle": "C–O 1.70 Å", "log10_prefactor": 13.0}, {"step": "H2* → H2(g)", "times": "18", "values": "as above"}, {"step": "H2O* + O* → 2 OH*", "times": "18", "rev-vdW-DF2": [-0.44, 0.0, 13.0, 13.1, 13.1], "r²SCAN+rVV10": [-0.56, 0.0, 13.0, 13.1, 13.1], "optB88-vdW": [-0.51, 0.0, 13.0, 13.1, 13.1], "RPBE": [-0.54, 0.0, 13.0, 13.1, 13.1], "bonds_at_the_saddle": "O–H 1.13 Å, H–O 1.32 Å", "log10_prefactor": 13.1}, {"step": "OH* → H* + O*", "times": "36", "rev-vdW-DF2": [-0.62, 0.87, 5.6, 7.0, 7.9], "r²SCAN+rVV10": [-0.64, 0.98, 4.5, 6.0, 7.1], "optB88-vdW": [-0.6, 0.94, 4.9, 6.4, 7.4], "RPBE": [-0.4, 1.01, 4.2, 5.7, 6.9], "bonds_at_the_saddle": "O–H 1.35 Å", "log10_prefactor": 14.6}, {"step": "C* + O* → CO*", "times": "3", "values": "as above"}, {"step": "CO* + O* → CO2*", "times": "6", "values": "as above"}, {"step": "2 H* → H2*", "times": "18", "values": "as above"}]}]}, "competing_reactions": {"fastest_steps_of_each_reactant_and_ligand": {"Mo(CH2CHCH2)Cp(CO)2*": [{"step": "Mo(CH2CHCH2)Cp(CO)2* → Mo(CH2CHCH2)Cp(CO)* + CO*", "rev-vdW-DF2": [-0.41, 0.57, 7.1, 8.0, 8.7], "r²SCAN+rVV10": [-0.44, 0.56, 7.3, 8.2, 8.8], "optB88-vdW": [-0.29, 0.65, 6.3, 7.4, 8.1], "RPBE": [-0.18, 0.86, 4.0, 5.5, 6.5], "bonds_at_the_saddle": "Mo–C 3.14 Å", "log10_prefactor": 13.1}, {"step": "Mo(CH2CHCH2)Cp(CO)2* → Mo(cyclo[CCHCHCHCH])(CH2CHCH2)(CO)2* + H*", "values": "as above"}, {"step": "Mo(CH2CHCH2)Cp(CO)2* → Mo(CH2CCH2)Cp(CO)2* + H*", "rev-vdW-DF2": [-0.39, 0.96, 3.5, 5.1, 6.2], "r²SCAN+rVV10": [-0.39, 1.1, 2.0, 3.9, 5.2], "optB88-vdW": [-0.41, 0.97, 3.4, 5.0, 6.2], "RPBE": [-0.33, 1.09, 2.2, 4.0, 5.3], "bonds_at_the_saddle": "C–H 1.63 Å", "log10_prefactor": 13.5}, {"step": "Mo(CH2CHCH2)Cp(CO)2* → Mo(CH2CHCH2)Cp(CO)2(g)", "rev-vdW-DF2": [4.98, 4.98, -34.2, -24.8, -18.2], "r²SCAN+rVV10": [5.6, 5.6, -40.8, -30.3, -22.9], "optB88-vdW": [4.72, 4.72, -31.5, -22.6, -16.3], "RPBE": [2.25, 2.25, -5.2, -0.8, 2.2], "log10_prefactor": 19.0}], "H2O*": [{"step": "H2O* + O* → 2 OH*", "values": "as above"}, {"step": "H2O* → OH* + H*", "rev-vdW-DF2": [-1.06, 0.47, 9.2, 9.8, 10.2], "r²SCAN+rVV10": [-1.2, 0.54, 8.5, 9.2, 9.7], "optB88-vdW": [-1.12, 0.47, 9.2, 9.8, 10.2], "RPBE": [-0.94, 0.56, 8.2, 8.9, 9.5], "bonds_at_the_saddle": "O–H 1.32 Å", "log10_prefactor": 13.9}, {"step": "H2O* → H2O(g)", "rev-vdW-DF2": [0.77, 0.77, 7.4, 8.6, 9.5], "r²SCAN+rVV10": [0.89, 0.89, 6.1, 7.6, 8.6], "optB88-vdW": [0.77, 0.77, 7.4, 8.7, 9.5], "RPBE": [0.41, 0.41, 11.2, 11.8, 12.2], "log10_prefactor": 15.4}], "CH2CHCH2*": [{"step": "CH2CHCH2* → CH2CCH2* + H*", "values": "as above"}], "(Cp)*": [{"step": "(Cp)* → cyclo[CCHCHCHCH]* + H*", "rev-vdW-DF2": [-0.03, 0.94, 4.0, 5.5, 6.6], "r²SCAN+rVV10": [-0.14, 0.99, 3.5, 5.1, 6.2], "optB88-vdW": [0.03, 1.03, 3.1, 4.8, 5.9], "RPBE": [0.1, 1.05, 2.9, 4.6, 5.8], "bonds_at_the_saddle": "C–H 1.58 Å", "log10_prefactor": 13.8}], "CO*": [{"step": "CO* → C* + O*", "rev-vdW-DF2": [-0.9, 0.64, 6.4, 7.5, 8.3], "r²SCAN+rVV10": [-0.99, 0.66, 6.3, 7.4, 8.2], "optB88-vdW": [-0.9, 0.64, 6.4, 7.5, 8.3], "RPBE": [-0.62, 0.81, 4.6, 6.0, 7.0], "bonds_at_the_saddle": "C–O 1.76 Å", "log10_prefactor": 13.2}, {"step": "CO* → CO(g)", "rev-vdW-DF2": [2.03, 2.03, -5.0, -1.3, 1.3], "r²SCAN+rVV10": [2.18, 2.18, -6.6, -2.6, 0.1], "optB88-vdW": [1.92, 1.92, -3.8, -0.3, 2.1], "RPBE": [1.42, 1.42, 1.5, 4.0, 5.8], "log10_prefactor": 16.6}]}, "the_precursor_alone": {"about": "One dose and purge of the precursor on the clean face at 400 °C, in rev-vdW-DF2's simulation.", "gases_given_off_less_taken_up_per_nm2": {"H2(g)": 6.5, "CO(g)": 2.2, "Mo(CH2CHCH2)Cp(CO)2(g)": -1.4, "CH3CHCH2(g)": 0.078, "CH2CCH2(g)": 0.071}, "left_on_each_nm2": {"C2*": 5.6, "Mo*": 0.97, "O*": 0.55}, "one_of_its_routes": "Mo(CH2CHCH2)Cp(CO)2(g) → Mo(s) + 2 CO(g) + 5 H2(g) + 4 C2*", "steps": [{"step": "Mo(CH2CHCH2)Cp(CO)2(g) → Mo(CH2CHCH2)Cp(CO)2*", "values": "as above"}, {"step": "Mo(CH2CHCH2)Cp(CO)2* → Mo(CH2CHCH2)Cp(CO)* + CO*", "values": "as above"}, {"step": "Mo(CH2CHCH2)Cp(CO)* → Mo(CH2CHCH2)(Cp)* + CO*", "rev-vdW-DF2": [-0.31, 0.02, 12.7, 12.7, 12.8], "r²SCAN+rVV10": [-0.31, 0.01, 12.8, 12.8, 12.8], "optB88-vdW": [-0.29, 0.01, 12.8, 12.8, 12.8], "RPBE": [-0.53, 0.0, 12.9, 12.9, 12.9], "bonds_at_the_saddle": "Mo–C 2.41 Å", "log10_prefactor": 12.9}, {"step": "Mo(CH2CHCH2)(Cp)* → Mo(Cp)* + CH2CHCH2*", "rev-vdW-DF2": [-0.43, 0.4, 9.5, 10.1, 10.6], "r²SCAN+rVV10": [-0.45, 0.39, 9.6, 10.2, 10.7], "optB88-vdW": [-0.54, 0.43, 9.2, 9.9, 10.4], "RPBE": [-0.85, 0.59, 7.5, 8.5, 9.2], "bonds_at_the_saddle": "Mo–C 2.95 Å", "log10_prefactor": 13.7}, {"step": "Mo(Cp)* → Mo(cyclo[CCHCHCHCH])* + H*", "rev-vdW-DF2": [0.25, 1.21, 1.3, 3.3, 4.7], "r²SCAN+rVV10": [0.19, 1.29, 0.4, 2.6, 4.1], "optB88-vdW": [0.32, 1.26, 0.8, 2.8, 4.3], "RPBE": [0.67, 1.32, 0.1, 2.3, 3.9], "bonds_at_the_saddle": "C–H 1.67 Å", "log10_prefactor": 14.0}, {"step": "Mo(cyclo[CCHCHCHCH])* → Mo* + cyclo[CCHCHCHCH]*", "rev-vdW-DF2": [0.21, 0.76, 4.9, 6.3, 7.2], "r²SCAN+rVV10": [0.27, 0.83, 4.1, 5.6, 6.7], "optB88-vdW": [0.18, 0.75, 5.0, 6.3, 7.3], "RPBE": [0.13, 0.78, 4.6, 6.0, 7.0], "bonds_at_the_saddle": "Mo–C 2.76 Å", "log10_prefactor": 12.9}, {"step": "cyclo[CCHCHCHCH]* → cyclo[CCCHCHCH]* + H*", "values": "as above"}, {"step": "cyclo[CCCHCHCH]* → CHCHCHCC*", "values": "as above"}, {"step": "CHCHCHCC* → CCHCHCC* + H*", "values": "as above"}, {"step": "CCHCHCC* → CHCC* + CHC*", "values": "as above"}, {"step": "CH2CHCH2* → CH2CCH2* + H*", "values": "as above"}, {"step": "CH2CCH2* → CH2CCH* + H*", "values": "as above"}, {"step": "CH2CCH* → CH2CC* + H*", "values": "as above"}, {"step": "CH2CC* → CHCC* + H*", "values": "as above"}, {"step": "CHCC* → CCC* + H*", "times": "2", "values": "as above"}, {"step": "CCC* → C2* + C*", "times": "2", "values": "as above"}, {"step": "CHC* → C2* + H*", "values": "as above"}, {"step": "CO* → CO(g)", "times": "2", "values": "as above"}, {"step": "2 C* → C2*", "rev-vdW-DF2": [-0.78, 1.27, -0.8, 1.6, 3.3], "r²SCAN+rVV10": [-0.82, 1.28, -0.8, 1.6, 3.2], "optB88-vdW": [-0.76, 1.18, 0.2, 2.4, 4.0], "RPBE": [-0.76, 1.16, 0.5, 2.6, 4.2], "bonds_at_the_saddle": "C–C 3.21 Å", "log10_prefactor": 12.8}, {"step": "2 H* → H2*", "times": "5", "values": "as above"}, {"step": "H2* → H2(g)", "times": "5", "values": "as above"}, {"step": "Mo* → Mo(s)", "values": "as above"}]}, "by_thermodynamics": {"about": "Each reactant's most favourable overall reaction by itself or with the film, whatever its rate, among the calculated solids and this network's gases, by rev-vdW-DF2's free energy at 300 °C.", "Mo(CH2CHCH2)Cp(CO)2": {"reaction": "20 Mo(s) + Mo(CH2CHCH2)Cp(CO)2(g) → 10 Mo2C(s) + MoO2(s) + 5 H2(g)", "electronic energy, and free energy at 200, 300 and 400 °C with each gas at 1 bar, in eV": {"rev-vdW-DF2": [-9.21, -12.23, -12.58, -12.96], "r²SCAN+rVV10": [-8.45, -11.48, -11.83, -12.21], "optB88-vdW": [-8.87, -11.89, -12.24, -12.62], "RPBE": [-5.31, -8.34, -8.69, -9.06]}, "agreement": "The functionals agree on the sign at 300 °C, where they differ by up to 3.89 eV, or 34% of its mean size."}, "H2O": {"reaction": "1/2 Mo(s) + H2O(g) → 1/2 MoO2(s) + H2(g)", "electronic energy, and free energy at 200, 300 and 400 °C with each gas at 1 bar, in eV": {"rev-vdW-DF2": [-0.71, -0.67, -0.63, -0.59], "r²SCAN+rVV10": [-0.76, -0.72, -0.67, -0.63], "optB88-vdW": [-0.9, -0.86, -0.81, -0.77], "RPBE": [-0.23, -0.19, -0.15, -0.11]}, "agreement": "The functionals agree on the sign at 300 °C, where they differ by up to 0.66 eV, or 117% of its mean size."}}, "decomposition_in_the_gas": {"method": "Single points in Gaussian bases in our DFT code, on PBE0-D3(BJ) structures, for the single steps that a search with the learned potential OrbMol-v2 found likeliest. Saddles have transition-state theory's rates, and bonds that break without one a ceiling, from rejoining at every collision. The rates are for 10 Pa of the vapour in 100 Pa of N2, and are forward ones alone, so less is lost where the products rejoin. Surfaces, chains and routes of several steps aren't counted, and can be far faster. Against 5 measured rates of silanes' and aluminium alkyls' eliminations at high pressure, the rates were off by a mean factor of 18.1 in ωB97M-V, 19.8 in PBE0-D3(BJ) and 86.0 in r²SCAN-D4. As free-energy barriers, in ωB97M-V, 8 differences between them of over 0.2 eV (0.68 on average) were 29% off, and 100% had the right sign. So ωB97M-V missed our pass mark (tenfold, with differences under 50% off and 85% right in sign). No transition metal's rate was checked, nor the slowing at low pressure. These rates aren't in the simulation.", "Mo(CH2CHCH2)Cp(CO)2": {"fastest_at_400_°C": "Mo(CH2CHCH2)Cp(CO)2 → Mo(CH2CHCH2)Cp(CO) + CO", "log10 of a ceiling on the calculated channels' forward rate per second at 200, 300 and 400 °C": {"ωB97M-V": [-2.1, 1.5, 4.0], "PBE0-D3(BJ)": [-6.0, -1.7, 1.3], "r²SCAN-D4": [-6.8, -2.4, 0.7], "ωB97M(2)": [-4.1, -0.2, 2.6], "CCSD(T)": [-3.4, 0.4, 3.1]}}, "H2O": {"fastest_at_400_°C": "H2O → OH + H", "log10 of a ceiling on the calculated channels' forward rate per second at 200, 300 and 400 °C": {"ωB97M-V": [-45.4, -36.0, -29.4], "PBE0-D3(BJ)": [-44.1, -35.0, -28.5], "r²SCAN-D4": [-44.1, -34.9, -28.5], "ωB97M(2)": [-45.7, -36.3, -29.6], "CCSD(T)": [-45.7, -36.3, -29.6]}}}}, "simulated_growth": {"about": "Simulated every 25 °C. Growth is the metal's atoms a nm² in the last cycle, and counts from 0.15. It's unlimited, as in chemical vapour deposition, if it's over 30 or if a dose of the precursor by itself still deposits over a quarter as much after 200 to 1,900 s of it, on the shared steps, which lack any traps or routes that this cycle's add. That deposit may then still be changing, by tenfold or more. What one reactant deposits otherwise is named at about that share, and etching is a net loss of the metal. Such rates assume an endless supply of gas. Self-limited growth needn't be saturated, since the cycle may clear the residues that stop a reactant by itself. A window is where growth is self-limited, the metal's share of the deposit is within 9 at.% of the film's, the precursor doesn't go on depositing with its residues, and no foreign solid is named. One is named only if it's favoured at the end of every dose (in unlimited growth, of the precursor's), among the elements and the incomplete set of compounds, nearly all binary, that were calculated. The face also has to hold over one atom a nm² of each of its foreign elements, even if only in whole ligands, so a solid may be favoured within a window too. Of several, the one that gains most for each of its atoms is named, though another may be more stable. Where the cycles swing, and no solid passes that test in all of them, one that passes it in over half of them is named. All four functionals put every checked deposition from a halide, a carbonyl or RuO4 too far uphill, by about half of its enthalpy's mean size, so a lack of growth, or etching, may be false even where they agree.", "doubt": "As the precursor lands, a ligand already lets go of much of its hold on the metal, so its binding includes that, and its first barriers aren't those of the whole molecule. Whether a search finds such a form is partly chance, and can make similar precursors' binding differ by over 2 eV. The precursor's carbon has no sink in the model's main runs, so any that stays shuts the face, and limits the growth by assumption. A lack of deposition by the precursor alone, or a window's upper end, is therefore no sign that it's stable. In the other limit, if its carbon can also become graphite with no barrier, which may be too easy, the precursor alone first goes on depositing at 150 °C in rev-vdW-DF2. Only bare C atoms and chains become graphite, so any other fragments can jam the face, and delay that by over 100 K. At 150 to 200 °C in rev-vdW-DF2; 175 to 225 °C in r²SCAN+rVV10; 175 °C in optB88-vdW the cycles don't settle, but swing, and their mean is given. Such swings need the model's uniform layer, and may not be real. Near or below the simulated amounts of O*, DFT's layers rebuild the face or react, so their saturation is unsure, and a real face may go on reacting. Whether rev-vdW-DF2 has a window rests on which adsorbates are assumed to crowd each other.", "rev-vdW-DF2": {"outcomes": {"50 to 75 °C": "no growth of Mo, with solid MoC favoured", "100 to 125 °C": "no growth of Mo, with solid C favoured", "150 °C": "no growth of Mo, with solid MoO2 favoured", "175 to 300 °C": "self-limited growth, with solid MoO2 favoured", "325 to 650 °C": "self-limited growth"}, "°C": [100, 150, 200, 250, 300, 350, 400], "Mo in a cycle": [0, 0.046, 1.7, 2.8, 2.7, 2.8, 2.8], "Mo from the precursor alone, with no sink for its carbon": [0.0064, 0, 0, 0, 0, 0, 0], "Mo from the precursor alone, if its residues can form solids, and its carbon graphite, with no barrier": [0.0073, 1.1, 3.2, 32, 110, 85, 86], "where_the_layer_swings_from_cycle_to_cycle_so_that_the_last_ones'_mean_is_given": "150 to 200 °C", "C left in broken ligands by its first dose": [6.3, 13, 12, 10, 11, 11, 11], "at_150_°C_where_the_cycles_give_no_growth": {"left_on_each_nm2": {"O*": 19, "CCO*": 5.5, "C2*": 0.23, "C*": 0.15}}}, "r²SCAN+rVV10": {"outcomes": {"50 to 150 °C": "no growth of Mo, with solid C favoured", "175 °C": "no growth of Mo, with solid MoO2 favoured", "200 to 350 °C": "self-limited growth, with solid MoO2 favoured", "375 to 650 °C": "self-limited growth"}, "°C": [100, 150, 200, 250, 300, 350, 400], "Mo in a cycle": [0, 0, 0.27, 3.2, 2.9, 2.7, 2.7], "Mo from the precursor alone, with no sink for its carbon": [0.013, 0, 0, 0, 0, 0, 0], "Mo from the precursor alone, if its residues can form solids, and its carbon graphite, with no barrier": [0.01, 0.57, 5.6, 110, 1300, 8200, 28000], "where_the_layer_swings_from_cycle_to_cycle_so_that_the_last_ones'_mean_is_given": "175 to 225 °C", "C left in broken ligands by its first dose": [6.5, 11, 13, 12, 11, 11, 10], "at_175_°C_where_the_cycles_give_no_growth": {"left_on_each_nm2": {"O*": 23, "CCO*": 5.1, "H*": 1.3, "C2*": 0.51}}}, "optB88-vdW": {"outcomes": {"50 °C": "no growth of Mo, with solid MoO2 favoured", "75 to 150 °C": "no growth of Mo, with solid C favoured", "175 to 300 °C": "self-limited growth, with solid MoO2 favoured", "325 to 650 °C": "self-limited growth"}, "°C": [100, 150, 200, 250, 300, 350, 400], "Mo in a cycle": [0, 0.042, 1.5, 3.2, 3.1, 3.1, 3.1], "Mo from the precursor alone, with no sink for its carbon": [0.0066, 0, 0, 0, 0, 0, 0], "Mo from the precursor alone, if its residues can form solids, and its carbon graphite, with no barrier": [0.0067, 0.17, 1.1, 1.6, 0.47, 0.96, 11], "where_the_layer_swings_from_cycle_to_cycle_so_that_the_last_ones'_mean_is_given": "175 to 200 °C", "C left in broken ligands by its first dose": [7.1, 12, 12, 11, 10, 10, 10], "at_150_°C_where_the_cycles_give_no_growth": {"left_on_each_nm2": {"O*": 20, "C2*": 2.8, "CCO*": 2.7, "C*": 0.34}, "most_limiting_step": "OH* → H* + O*, in the dose and purge of H2O. Its barrier on the bare face is 0.94 eV. Made ten times faster both ways, it raises the growth a few cycles later from 0.042 to 0.17, the most of 24 tried that pile up no residue. Over the last 20 of 200 more cycles the mean growth is 0.17 with that haste, and 0.042 without."}}, "RPBE": {"outcomes": {"50 to 125 °C": "no growth of Mo, with solid C favoured", "150 to 200 °C": "no growth of Mo, with solid Mo2C favoured", "225 to 250 °C": "self-limited growth, with solid Mo2C favoured", "275 to 650 °C": "self-limited growth"}, "°C": [100, 150, 200, 250, 300, 350, 400], "Mo in a cycle": [0, 0, 0.051, 0.68, 1.8, 2.0, 2.1], "Mo from the precursor alone, with no sink for its carbon": [0, 0, 0, 0, 0, 0, 0], "Mo from the precursor alone, if its residues can form solids, and its carbon graphite, with no barrier": [0, 0, 0, 0, 0, 0.0068, 0.008], "C left in broken ligands by its first dose": [10, 9.3, 9.8, 9.0, 8.9, 9.6, 9.8], "at_200_°C_where_the_cycles_give_no_growth": {"left_on_each_nm2": {"O*": 10, "C2*": 4.8, "C*": 1.1, "Mo*": 0.55}, "most_limiting_step": "OH* → H* + O*, in the dose and purge of H2O. Its barrier on the bare face is 1.01 eV. Made ten times faster both ways, it raises the growth a few cycles later from 0.051 to 0.16, the most of 32 tried that pile up no residue. Over the last 20 of 200 more cycles the mean growth is 0.16 with that haste, and 0.051 without."}}, "rev-vdW-DF2, if every adsorbate crowds every other": {"50 to 75 °C": "no growth of Mo, with solid MoC favoured", "100 to 200 °C": "no growth of Mo, with solid C favoured", "225 to 650 °C": "no growth of Mo, with solid MoO2 favoured"}}, "one_simulated_cycle": {"about": "Cycle 3 of rev-vdW-DF2's simulation at 375 °C, on each nm². Only the largest amounts are given.", "doses": [{"dose": "Mo(CH2CHCH2)Cp(CO)2", "gases_given_off_less_taken_up": {"H2(g)": 13, "CO(g)": 10, "CO2(g)": 4.5, "Mo(CH2CHCH2)Cp(CO)2(g)": -2.8, "CH3CHCH2(g)": 0.41, "CH2CCH2(g)": 0.083}, "left_after_its_purge": {"O*": 9.6, "C2*": 5.8, "Mo*": 0.84}}, {"dose": "H2O", "gases_given_off_less_taken_up": {"H2(g)": 37, "H2O(g)": -37, "CO2(g)": 12, "CO(g)": 0.013}, "left_after_its_purge": {"O*": 23, "Mo*": 0.84}}]}, "simulated_window_up_to_400_°C": {"rev-vdW-DF2": "325 to 400 °C", "r²SCAN+rVV10": "375 to 400 °C", "optB88-vdW": "325 to 400 °C", "RPBE": "275 to 400 °C", "agreement": "All have one, and share 375 to 400 °C.", "rev-vdW-DF2, if every adsorbate crowds every other": "none", "what the precursor's own deposition leaves of each window if its carbon can also become graphite with no barrier": {"rev-vdW-DF2": "none", "r²SCAN+rVV10": "none", "optB88-vdW": "325 °C", "RPBE": "275 to 400 °C"}, "caveat": "Within rev-vdW-DF2's window, a long dose of the precursor by itself favours solid MoC. It might go on decomposing on that solid, which the model can't show, so a real window may end far lower.", "solids_within_a_cycle": "At 375 °C rev-vdW-DF2 favours solid C after Mo(CH2CHCH2)Cp(CO)2, by 0.48 eV an atom; and MoO2 after H2O, by 0.63 eV an atom. The model keeps such atoms on top, for another dose to remove, so a real film may be less pure, or that solid.", "self-limited growth, without the window's other conditions": {"rev-vdW-DF2": "175 to 400 °C", "r²SCAN+rVV10": "200 to 400 °C", "optB88-vdW": "175 to 400 °C", "RPBE": "225 to 400 °C"}}}